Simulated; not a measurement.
{"molecule": "Cu(acac)(py)", "what": "How (acetylacetonato)(pyridine)copper ionises, takes up an electron and breaks into ions, in the gas", "formula": "C10H12CuNO2", "ligands": {"acac": "acetylacetonato", "py": "pyridine"}, "about": "Each species is calculated as one molecule in vacuum, in its lowest form found. Molecules are chosen to fill series, and some have never been made.", "series": ["The ions of Cu(py)X, in the gas", "The ions of Cu(acac)L (L neutral), in the gas", "Ions by the loss of X from Cu(py)X, in the gas", "Ions by the loss of acac from Cu(acac)L (L neutral), in the gas", "Ions by the loss of py from Cu(py)X, in the gas", "Ions by the loss of L from Cu(acac)L (L neutral), in the gas"], "method": {"program": "PySCF 2.15.1, with density fitting. Our own code converges most of its orbitals, by direct minimisation, moves the atoms, and does some of its sums in a faster order.", "structures": "Relaxed in ωB97X-D3(BJ) and def2-TZVP (def2-SVP on C and H past 12 atoms), with core potentials beyond Kr, and with diffuse s and p functions for an anion. Differences of its forces gave the harmonic vibrations. Hirshfeld's charges and spins rest on spherical, spin-restricted Hartree–Fock atoms in their ground configurations, with fractional fillings.", "search": "A neutral's shapes, conformers and spins were searched with the learned potential OrbMol-v2, and then with DFT. Each ion was relaxed in its likely spins, first in def2-SVP, from the neutral's structure, from forms that the potential proposed and, with up to 8 atoms, from stretched and bent ones. It's the lowest form that any start reached, even if its bonds changed. Other isomers weren't searched for, and may lie lower. For Cu(py), a low form with other bonds that the search had passed over was then tried in ωB97M-V. Whatever its spin, such a further form is given only if, with the shared terms, it's over 0.05 eV below the first in ωB97M-V, and below it in another functional too.", "energies": "Differences of single points on those structures, with all electrons and scalar relativity (X2C), in x2c-TZVPPall with diffuse s, p and d functions (on H, x2c-TZVPall with a diffuse s). Each electronic state is the lowest found in ωB97X-D3(BJ), and the other methods start from it. Open shells are unrestricted, and so is a singlet where that was found to lower it. The main method is ωB97M-V, whose VV10 term is added after convergence, and B2GP-PLYP is a double hybrid. Each species has the spin that is lowest in ωB97M-V, unless all three other functionals put another lower. PBE0, and r²SCAN more so, tend to spread a hole or an extra electron too widely, which makes such ions too stable. An anion counts only if it holds its electron, in ωB97M-V and at its own structure, since the energy of one that doesn't depends on the basis.", "shared_terms": "Every method's value includes the same spin–orbit shift, from two-component X2C with Boettger's screening, in a split-valence basis, with 30% exact and 70% non-collinear Slater exchange, whose spin part is scaled where a transition metal's spin would otherwise change. In tests that scaling itself lowered a state by up to 0.14 eV (2% of an ionisation energy), and which states had it isn't recorded. The shift can also miss much of a degenerate level's lowering, which matters most in small radicals of heavy metals. Adiabatic values and thresholds are for 0 K, with the same unscaled zero-point energies. Vertical ones have none. An affinity is positive where the anion lies below the neutral.", "neutrals_whose_search_was_refined_in_PBE0-D3(BJ)_in_dft": ["Cu(acac)(py)", "acac", "Cu(acac)", "pyridine"]}, "checks_against_measurements": ["On 24 measured vertical ionisation energies of transition metals' compounds (d⁰ and d¹⁰ halides and oxides, metallocenes and two carbonyls), ωB97M-V is off by a mean of 0.22 eV (2.3%), which passes the limit of 5% that was set beforehand, as do its trends. It had no case like this one, so this counts as unchecked.", "On 23 measured adiabatic ionisation energies of transition metals' compounds (small oxides, carbonyls, Cp compounds and three monofluorides), ωB97M-V is off by a mean of 0.22 eV (2.9%), which passes the limit of 5% that was set beforehand, as do its trends. It had no case like this one, so this counts as unchecked.", "On 36 measured adiabatic electron affinities of transition metals' compounds (mostly oxides and carbonyls, with only two halides), ωB97M-V is off by a mean of 0.20 eV (9.8%), which passes the limit of 12% that was set beforehand, as do its trends. It had no case like this one, so this counts as unchecked.", "On 14 measured vertical detachment energies (two thirds of them of metal halides' closed-shell anions), ωB97M-V is off by a mean of 0.13 eV (2.7%), but that is too few to judge. It gave no value for 1 more. Its mean signed error is -2.0%, and its largest is 0.22 eV. Its differences between related molecules are 17% off, and 5 of the 5 that are clearly not zero have the right sign. The other methods' mean errors are PBE0-D3(BJ) 11.1% on 14, r²SCAN-D4 15.0% on 14, B2GP-PLYP-D3(BJ) 5.4% on 14, CCSD(T) 1.2% on 14.", "On 16 measured thresholds of dissociative ionisation (of halomethanes, three hydrides and three carbonyls), ωB97M-V is off by a mean of 0.25 eV (2.1%), which passes the limit of 3% that was set beforehand, as do its trends. It had no case like this one, so this counts as unchecked.", "Vertical affinities and the other thresholds have no check of their own."], "check_of_the_search": "120 of these molecules, of up to 25 atoms, were drawn at random and calculated again from other starts, with twice the search. Of 63 main-group ones, 59 kept their ionisation energies and adiabatic affinity within 0.05 eV (about 0.5% of an ionisation energy), and in 1 a value changed by over 0.2 eV or only one search found the ion. Of 57 with a transition metal, 54 kept their ionisation energies and adiabatic affinity within 0.05 eV (about 0.5% of an ionisation energy), and in none a value changed by over 0.2 eV or only one search found the ion.", "check_in_a_second_code": "Psi4 1.11 repeated ωB97M-V's single points for 56 small molecules drawn at random, from its own first guess and with no search for the electronic state. Of 99 adiabatic ionisation energies and affinities, 88 agree within 0.02 eV (about 0.2% of an ionisation energy, or 1% of an affinity), and 9 differ by over 0.1 eV. In 8 of those Psi4's total energies are the higher, as they would be if it stopped in a higher state. The median difference is 0.3 meV. ", "doubts": ["Some of these results are doubtful; see the notes after them."], "ionisation": {"vertical_ionisation_energy": {"eV": {"ωB97M-V": 6.75, "PBE0-D3(BJ)": 6.51, "r²SCAN-D4": 6.39, "B2GP-PLYP-D3(BJ)": 7.47}, "agreement": "They agree on its sign, and span 1.08 eV (16% of ωB97M-V's).", "of_which_eV": {"spin–orbit": -0.01}}, "adiabatic_ionisation_energy": {"eV": {"ωB97M-V": 6.32, "PBE0-D3(BJ)": 6.11, "r²SCAN-D4": 6.03, "B2GP-PLYP-D3(BJ)": 6.96}, "agreement": "They agree on its sign, and span 0.93 eV (15% of ωB97M-V's).", "of_which_eV": {"zero-point": 0.05, "spin–orbit": 0.0}}, "the_ion's_relaxation_from_the_neutral's_structure_in_ωB97M-V_eV": -0.48, "the_orbital_that_is_emptied_in_ωB97M-V": {"percent_on": {"Cu 3d": 58, "O 2p": 24, "Cu 4s": 6, "C 2p": 4}, "rms_radius_Å": 1.6, "without_that_electron_it_is_a": "doublet"}}, "attachment": {"adiabatic_electron_affinity": {"eV": {"ωB97M-V": 0.38, "PBE0-D3(BJ)": 0.45, "r²SCAN-D4": 0.5, "B2GP-PLYP-D3(BJ)": 0.29}, "agreement": "They agree on its sign, and span 0.21 eV (55% of ωB97M-V's).", "of_which_eV": {"zero-point": 0.15, "spin–orbit": 0.0}}, "anion's_vertical_detachment_energy": {"eV": {"ωB97M-V": 0.55, "PBE0-D3(BJ)": 0.61, "r²SCAN-D4": 0.62, "B2GP-PLYP-D3(BJ)": 0.43}, "agreement": "They agree on its sign, and span 0.19 eV (35% of ωB97M-V's).", "of_which_eV": {"spin–orbit": 0.0}}, "the_extra_electron's_orbital_in_the_relaxed_anion_in_ωB97M-V": {"percent_on": {"C 2p": 69, "N 2p": 26, "beyond the free atoms' filled and partly filled shells": 4}, "rms_radius_Å": 2.1, "without_that_electron_it_is_a": "singlet"}, "notes": ["At the neutral's structure, Cu(acac)(py)⁻ isn't bound in these calculations, so no vertical affinity is given.", "With its dipole of 5.2 D in ωB97M-V, the neutral may hold an electron very weakly at its own structure, farther out than these bases reach."]}, "breaking": {"a_threshold_is": "The least energy that an electron has to bring, for two parts at rest in their lowest forms. An ion can appear later than that, since no barrier or rate of breaking is calculated, and attachment happens only at the molecule's resonances, which aren't calculated either. A negative threshold means that the step gives out energy. To break a bond into neutrals or an ion pair, an electron usually has to excite the molecule first, which can take several eV more than the energy given. Only the breaks that are listed were calculated, and another, such as one within a ligand or the loss of H2 or HX, may need less.", "breaks": [{"parts": [{"species": "Cu(py)", "name": "(pyridine)copper", "spins": {"Cu(py)": "doublet", "Cu(py)⁺": "singlet", "Cu(py)⁻": "singlet"}, "in_ωB97M-V_eV": {"adiabatic ionisation energy": 5.31, "adiabatic electron affinity, to Cu(py)⁻ (as loosely held pieces)": 0.86}, "notes": ["Cu(py)⁻ has 1 stretched or broken Cu–N bond (6.33 Å). Without the long bond, its pieces are Cu (Hirshfeld charge -0.82) and C5H5N (Hirshfeld charge -0.18).", "In the search's def2-SVP, the lowest form with the neutral's bonds is a triplet 0.1 eV higher, which may not be a minimum."]}, {"species": "acac", "name": "the neutral radical of the acetylacetonato ligand", "spins": {"acac": "doublet", "acac⁺": "singlet", "acac⁻": "singlet"}, "in_ωB97M-V_eV": {"adiabatic ionisation energy, to acac⁺ (rearranged)": 8.28, "adiabatic electron affinity": 2.71}, "notes": ["acac⁺ has 1 new O–C contact at a bonding distance (1.54 Å).", "In the search's def2-SVP, the lowest form with the neutral's bonds is a triplet 1.3 eV higher, which may not be a minimum."]}], "thresholds": [{"bond dissociation energy at 0 K": "Cu(acac)(py) → Cu(py) + acac", "eV": {"ωB97M-V": 4.14, "PBE0-D3(BJ)": 4.01, "r²SCAN-D4": 4.16, "B2GP-PLYP-D3(BJ)": 4.33}, "agreement": "They agree on its sign, and span 0.32 eV (8% of ωB97M-V's).", "of_which_eV": {"zero-point": -0.11, "spin–orbit": 0.0}}, {"dissociative ionisation": "e⁻ + Cu(acac)(py) → Cu(py)⁺ + acac + 2 e⁻", "eV": {"ωB97M-V": 9.45, "PBE0-D3(BJ)": 9.48, "r²SCAN-D4": 9.86, "B2GP-PLYP-D3(BJ)": 9.7}, "agreement": "They agree on its sign, and span 0.41 eV (4% of ωB97M-V's).", "of_which_eV": {"zero-point": -0.09, "spin–orbit": 0.0}, "dissociation_energy_of_Cu(acac)(py)⁺_into_these_in_ωB97M-V_eV": 3.13}, {"dissociative ionisation": "e⁻ + Cu(acac)(py) → Cu(py) + acac⁺ (rearranged) + 2 e⁻", "eV": {"ωB97M-V": 12.42, "PBE0-D3(BJ)": 12.38, "r²SCAN-D4": 12.58, "B2GP-PLYP-D3(BJ)": 12.64}, "agreement": "They agree on its sign, and span 0.26 eV (2% of ωB97M-V's).", "of_which_eV": {"zero-point": -0.09, "spin–orbit": 0.0}, "dissociation_energy_of_Cu(acac)(py)⁺_into_these_in_ωB97M-V_eV": 6.1}, {"dissociative attachment": "e⁻ + Cu(acac)(py) → Cu(py)⁻ (as loosely held pieces) + acac", "eV": {"ωB97M-V": 3.28, "PBE0-D3(BJ)": 3.15, "r²SCAN-D4": 3.41, "B2GP-PLYP-D3(BJ)": 3.54}, "agreement": "They agree on its sign, and span 0.39 eV (12% of ωB97M-V's).", "of_which_eV": {"zero-point": -0.15, "spin–orbit": 0.0}, "dissociation_energy_of_Cu(acac)(py)⁻_into_these_in_ωB97M-V_eV": 3.66}, {"dissociative attachment": "e⁻ + Cu(acac)(py) → Cu(py) + acac⁻", "eV": {"ωB97M-V": 1.42, "PBE0-D3(BJ)": 1.32, "r²SCAN-D4": 1.45, "B2GP-PLYP-D3(BJ)": 1.52}, "agreement": "They agree on its sign, and span 0.20 eV (14% of ωB97M-V's).", "of_which_eV": {"zero-point": -0.11, "spin–orbit": 0.0}, "dissociation_energy_of_Cu(acac)(py)⁻_into_these_in_ωB97M-V_eV": 1.81}, {"ion pair": "e⁻ + Cu(acac)(py) → Cu(py)⁺ + acac⁻ + e⁻", "eV": {"ωB97M-V": 6.74, "PBE0-D3(BJ)": 6.79, "r²SCAN-D4": 7.16, "B2GP-PLYP-D3(BJ)": 6.89}, "agreement": "They agree on its sign, and span 0.42 eV (6% of ωB97M-V's).", "of_which_eV": {"zero-point": -0.08, "spin–orbit": 0.0}}]}, {"parts": [{"species": "Cu(acac)", "name": "(acetylacetonato)copper", "spins": {"Cu(acac)": "singlet", "Cu(acac)⁺": "doublet", "Cu(acac)⁻": "doublet"}, "in_ωB97M-V_eV": {"adiabatic ionisation energy": 7.74, "adiabatic electron affinity": 0.3}}, {"species": "pyridine", "name": "pyridine", "spins": {"pyridine": "singlet", "pyridine⁺": "doublet"}, "in_ωB97M-V_eV": {"adiabatic ionisation energy": 9.12}, "notes": ["No form of pyridine⁻ was found that holds its electron and lies less than 1 eV above pyridine, in ωB97X-D3(BJ) and without zero-point energy."]}], "thresholds": [{"bond dissociation energy at 0 K": "Cu(acac)(py) → Cu(acac) + pyridine", "eV": {"ωB97M-V": 1.3, "PBE0-D3(BJ)": 1.36, "r²SCAN-D4": 1.56, "B2GP-PLYP-D3(BJ)": 1.44}, "agreement": "They agree on its sign, and span 0.26 eV (20% of ωB97M-V's).", "of_which_eV": {"zero-point": -0.05, "spin–orbit": 0.0}}, {"dissociative ionisation": "e⁻ + Cu(acac)(py) → Cu(acac)⁺ + pyridine + 2 e⁻", "eV": {"ωB97M-V": 9.04, "PBE0-D3(BJ)": 8.84, "r²SCAN-D4": 8.81, "B2GP-PLYP-D3(BJ)": 9.85}, "agreement": "They agree on its sign, and span 1.04 eV (12% of ωB97M-V's).", "of_which_eV": {"zero-point": -0.05, "spin–orbit": 0.0}, "dissociation_energy_of_Cu(acac)(py)⁺_into_these_in_ωB97M-V_eV": 2.72}, {"dissociative ionisation": "e⁻ + Cu(acac)(py) → Cu(acac) + pyridine⁺ + 2 e⁻", "eV": {"ωB97M-V": 10.42, "PBE0-D3(BJ)": 10.31, "r²SCAN-D4": 10.37, "B2GP-PLYP-D3(BJ)": 10.57}, "agreement": "They agree on its sign, and span 0.26 eV (2% of ωB97M-V's).", "of_which_eV": {"zero-point": -0.11, "spin–orbit": 0.0}, "dissociation_energy_of_Cu(acac)(py)⁺_into_these_in_ωB97M-V_eV": 4.1}, {"dissociative attachment": "e⁻ + Cu(acac)(py) → Cu(acac)⁻ + pyridine", "eV": {"ωB97M-V": 1.01, "PBE0-D3(BJ)": 0.95, "r²SCAN-D4": 1.04, "B2GP-PLYP-D3(BJ)": 1.18}, "agreement": "They agree on its sign, and span 0.23 eV (23% of ωB97M-V's).", "of_which_eV": {"zero-point": -0.1, "spin–orbit": 0.0}, "dissociation_energy_of_Cu(acac)(py)⁻_into_these_in_ωB97M-V_eV": 1.39}, {"ion pair": "e⁻ + Cu(acac)(py) → Cu(acac)⁻ + pyridine⁺ + e⁻", "eV": {"ωB97M-V": 10.13, "PBE0-D3(BJ)": 9.89, "r²SCAN-D4": 9.86, "B2GP-PLYP-D3(BJ)": 10.3}, "agreement": "They agree on its sign, and span 0.44 eV (4% of ωB97M-V's).", "of_which_eV": {"zero-point": -0.16, "spin–orbit": 0.0}}]}], "notes": ["In ωB97M-V the lowest dissociative ionisation here is e⁻ + Cu(acac)(py) → Cu(acac)⁺ + pyridine + 2 e⁻, at 9.04 eV. Another is lower in B2GP-PLYP-D3(BJ).", "In ωB97M-V the lowest dissociative attachment here is e⁻ + Cu(acac)(py) → Cu(acac)⁻ + pyridine, at 1.01 eV. It's the lowest in the other methods too."]}, "structures": [{"species": "Cu(acac)(py)", "spin": "singlet", "in_ωB97X-D3(BJ)": {"parts": [{"part": "Cu", "count": 1, "Hirshfeld_charge_e": 0.31}, {"part": "acac", "count": 1, "distances_Å": {"Cu–O": [1.902, 2.135]}, "Hirshfeld_charge_e": -0.48}, {"part": "py", "count": 1, "distances_Å": {"Cu–N": 1.943}, "Hirshfeld_charge_e": 0.17}], "angles_degrees": {"N–Cu–O": [102, 163], "O–Cu–O": [95]}, "zero_point_energy_eV": 5.571, "atoms_Å": "Cu 0.000 0.000 0.000; C 3.670 -1.737 -1.021; C 2.650 -0.942 -0.230; O 1.490 -0.909 -0.754; C 3.062 -0.335 0.970; C 2.270 0.444 1.854; C 2.939 1.003 3.099; O 1.051 0.726 1.710; H 4.662 -1.749 -0.550; H 3.751 -1.307 -2.032; H 3.307 -2.770 -1.136; H 4.106 -0.480 1.252; H 2.400 0.637 3.987; H 2.846 2.100 3.090; H 4.000 0.729 3.180; C -2.828 0.538 -0.510; C -4.083 1.076 -0.243; C -4.256 1.831 0.916; C -3.164 2.020 1.762; C -1.941 1.447 1.421; N -1.779 0.719 0.305; H -2.645 -0.060 -1.405; H -4.908 0.900 -0.938; H -5.229 2.268 1.156; H -3.250 2.605 2.680; H -1.047 1.559 2.040"}}, {"species": "Cu(acac)(py)⁺", "spin": "doublet", "⟨S²⟩_in_ωB97M-V": 0.75, "spins_relaxed": ["doublet", "quartet"], "starts_relaxed": {"by the learned potential": 28, "by DFT": 3}, "in_ωB97X-D3(BJ)": {"parts": [{"part": "Cu", "count": 1, "Hirshfeld_charge_e": 0.71, "Hirshfeld_spin": 0.66}, {"part": "acac", "count": 1, "distances_Å": {"Cu–O": [1.809, 1.876]}, "Hirshfeld_charge_e": -0.05, "Hirshfeld_spin": 0.3}, {"part": "py", "count": 1, "distances_Å": {"Cu–N": 1.937}, "Hirshfeld_charge_e": 0.34, "Hirshfeld_spin": 0.04}], "angles_degrees": {"N–Cu–O": [101, 160], "O–Cu–O": [99]}, "zero_point_energy_eV": 5.617, "atoms_Å": "Cu 0.000 0.000 0.000; C 2.141 0.555 3.454; C 0.959 0.294 2.569; O 1.217 0.292 1.306; C -0.314 0.073 3.109; C -1.471 -0.179 2.357; C -2.790 -0.402 3.042; O -1.521 -0.242 1.072; H 2.906 -0.213 3.264; H 2.581 1.528 3.188; H 1.870 0.550 4.517; H -0.413 0.099 4.194; H -2.704 -0.348 4.133; H -3.183 -1.388 2.751; H -3.508 0.356 2.691; C 0.028 -0.144 -2.860; C -0.477 -0.304 -4.142; C -1.841 -0.560 -4.296; C -2.648 -0.645 -3.162; C -2.070 -0.474 -1.911; N -0.756 -0.228 -1.768; H 1.090 0.057 -2.693; H 0.191 -0.229 -5.001; H -2.270 -0.693 -5.293; H -3.719 -0.843 -3.239; H -2.650 -0.530 -0.988"}}, {"species": "Cu(acac)(py)⁻", "spin": "doublet", "⟨S²⟩_in_ωB97M-V": 0.76, "starts_relaxed": {"by the learned potential": 24, "by DFT": 2}, "in_ωB97X-D3(BJ)": {"parts": [{"part": "Cu", "count": 1, "Hirshfeld_charge_e": 0.32, "Hirshfeld_spin": 0.03}, {"part": "acac", "count": 1, "distances_Å": {"Cu–O": [1.932, 2.283]}, "Hirshfeld_charge_e": -0.62, "Hirshfeld_spin": 0.0}, {"part": "py", "count": 1, "distances_Å": {"Cu–N": 1.895}, "Hirshfeld_charge_e": -0.7, "Hirshfeld_spin": 0.97}], "angles_degrees": {"N–Cu–O": [108, 163], "O–Cu–O": [88]}, "zero_point_energy_eV": 5.421, "atoms_Å": "Cu 0.000 0.000 0.000; C 0.793 0.409 -4.156; C 0.225 0.792 -2.795; O 0.484 -0.033 -1.870; C -0.509 1.986 -2.697; C -1.111 2.502 -1.507; C -1.868 3.824 -1.623; O -1.078 1.976 -0.379; H 0.396 -0.578 -4.444; H 1.887 0.311 -4.072; H 0.552 1.140 -4.941; H -0.628 2.571 -3.611; H -2.910 3.664 -1.303; H -1.861 4.241 -2.641; H -1.420 4.551 -0.928; C 0.339 -1.580 2.433; C 0.183 -1.886 3.763; C -0.559 -1.027 4.630; C -1.107 0.143 4.010; C -0.913 0.388 2.674; N -0.192 -0.447 1.832; H 0.907 -2.240 1.771; H 0.642 -2.806 4.143; H -0.699 -1.246 5.691; H -1.691 0.865 4.592; H -1.327 1.279 2.194"}}], "notes_on_the_results": {"doubts": ["The double hybrid lies 0.81 eV outside the other functionals' range for e⁻ + Cu(acac)(py) → Cu(acac)⁺ + pyridine + 2 e⁻ (and over 0.6 eV for the adiabatic ionisation energy and the vertical ionisation energy). Either side may be wrong, as where one determinant describes a species badly."]}, "run_times": ["ωB97X-D3(BJ) relaxations of a neutral species, with its vibrations, and its single points in four functionals and with spin–orbit coupling, and its ions at that structure, its Hartree–Fock orbitals and its dipole in small fields, in PySCF (26 atoms): 1,883 s on 16 vCPUs (AMD EPYC).", "search over the ions' shapes, conformers and spins, with the learned potential OrbMol-v2, 5 runs (11 to 26 atoms): 26 to 151 s each on 4 vCPUs (AMD EPYC, Intel Xeon).", "ωB97X-D3(BJ) relaxations of a cation, with its vibrations, and its single points in four functionals and with spin–orbit coupling, in PySCF (26 atoms): 2,008 s on 16 vCPUs (AMD EPYC).", "ωB97X-D3(BJ) relaxations of an anion, with its vibrations, and its single points in four functionals and with spin–orbit coupling, in PySCF (26 atoms): 3,219 s on 16 vCPUs (AMD EPYC).", "search over shapes, conformers and spins, with the learned potential OrbMol-v2 (12 atoms): 35 s on 4 vCPUs (AMD EPYC).", "ωB97X-D3(BJ) relaxations of a neutral species, with its vibrations, and its single points in four functionals and with spin–orbit coupling, and its ions at that structure, its Hartree–Fock orbitals and its dipole in small fields, in PySCF, 3 runs (12 to 15 atoms): 653 to 1,515 s each on 8 vCPUs (AMD EPYC, Intel Xeon).", "ωB97X-D3(BJ) relaxations of a cation, with its vibrations, and its single points in four functionals and with spin–orbit coupling, in PySCF, 3 runs (12 to 15 atoms): 431 to 1,081 s each on 8 vCPUs (AMD EPYC).", "ωB97X-D3(BJ) relaxations of an anion, with its vibrations, and its single points in four functionals and with spin–orbit coupling, in PySCF, 3 runs (12 to 15 atoms): 517 to 1,567 s each on 8 vCPUs (AMD EPYC, Intel Xeon).", "ωB97X-D3(BJ) relaxations of a neutral species, with a single point in ωB97M-V, in PySCF (12 atoms): 132 s on 4 vCPUs (AMD EPYC).", "ωB97X-D3(BJ) relaxations of a neutral species, with its vibrations, and its single points in four functionals and with spin–orbit coupling, and its ions at that structure, its Hartree–Fock orbitals and its dipole in small fields, in PySCF (11 atoms): 590 s on 4 vCPUs (AMD EPYC).", "ωB97X-D3(BJ) relaxations of a cation, with its vibrations, and its single points in four functionals and with spin–orbit coupling, in PySCF (11 atoms): 1,861 s on 4 vCPUs (Intel Xeon).", "ωB97X-D3(BJ) relaxations of an anion, in PySCF (11 atoms): 216 s on 4 vCPUs (AMD EPYC)."]}